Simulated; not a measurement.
{"formula": "NaBa3TaO6", "space_group": "R-3c", "property": "point defect", "of": {"defect": "K on Ba's site"}, "method": {"name": "HSE06 supercell at one k-point, with the atoms held where r²SCAN left them after a search in PBEsol, and corrected for its size", "program": "VASP 6.6.1, with our DFT code for the band gap and the permittivities, and pydefect 0.10.1 for the correction", "known_error": "Only two deep acceptors' levels were checked, which were 0.06 and 0.13 eV deeper than measured; it binds localised holes less deeply than our study in r²SCAN, by up to 2 eV in the widest gaps."}, "notes": ["Charges from +1 to −1 were calculated, in a supercell of 66 atoms whose images lie 10.3 Å apart. There, at one mean-value k-point, away from Γ, VASP relaxed ten defect structures with PBEsol, and then, with r²SCAN, the best at each charge that the defect held. A relaxation stops, often at its first step in the second functional, once it is predicted to gain under 4 meV more in the first or 8 meV in the second, and that gain is counted. One that runs out of steps may have up to 50 meV left. The size correction (after Kumagai and Oba) uses a static permittivity of 15 to 22 by axis.", "VASP then ran HSE06 on three of the defect's structures and on the perfect cell, with the atoms held. Those are the states that were stable in r²SCAN or might become so, and the hybrid hasn't tested any other charge. The valence-band top is the perfect cell's highest level, moved by r²SCAN's step from its k-point to the true top, and the gap of 4.9 eV is HSE06's by our DFT code. These values leave out spin–orbit coupling, which hardly changes the ground state's gap.", "This K has no valence electron left to give once the defect's charge is −1, so at +1 the further holes are on the host's atoms. Only the nearest neighbours are listed, so longer bonds may be left out.", "In such a compound of Ta, HSE06's gap may be too wide as well as too narrow, and the levels' depths err with it.", "The remaining notes are on the crystal's structure and ground state.", "In a wide-gap oxide of Ti, V, Nb, Ta, Mo or W, the gap in r²SCAN is typically 0 to 15% below the measured edge of absorption, by our tests."], "caution": "Some of these results are doubtful; see the notes after them.", "structure": {"cell": {"a": 10.296, "c": 11.936}, "sites": [["Na", "6a", 0, 0, 0.25], ["Ba", "18e", 0.3513, 0, 0.25], ["Ta", "6b", 0, 0, 0], ["O", "36f", 0.0202, 0.1683, 0.4021]], "relaxed_in": "r²SCAN", "starting_structure": "a calculated one from the Materials Project"}, "values": {"host_band_gap_eV": 4.92, "stable_charges": [1, -1], "transition_levels": [{"charges": "+1/-1", "above_valence_band_eV": 0.79, "below_conduction_band_eV": 4.13}]}, "ground_state": {"method": "r²SCAN", "program": "our DFT code", "energy_above_hull_meV_per_atom": 0, "magnetic_order": "none"}, "notes_on_the_results": {"notes": ["As the Fermi level rises through the gap, the defect's charge goes from +1 to −1. (+1/−1) lies 0.79 eV above the valence-band top and 4.13 eV below the conduction-band bottom. It takes more than one electron at once (negative U), and there the charge 0 lies 0.14 eV higher.", "Counting from the valence-band top, the study from r²SCAN's energies, in the same gap, has (+1/0) unsettled at 0.39 eV; (0/−1) at 0.99 eV. That study's energy at a charge of 0 isn't plain r²SCAN's, whose self-interaction tends to spread a carrier. The trapped hole's energy is taken from its orbital, as calculated in the same structure without that carrier.", "At a charge of −1, it has 8 O at 2.75 to 3.07 Å, where Ba had 8 O at 2.70 to 3.00 Å. At a charge of +1, it has 8 O at 2.71 to 3.15 Å, where Ba had 8 O at 2.70 to 3.00 Å, and one O atom has moved 0.9 Å off its site, and two O have formed a bond of 1.53 Å.", "With self-interaction taken out, the study in r²SCAN traps a hole 0.99 eV from the valence-band top, at a charge of 0. Methods can differ by half an eV or more on such a carrier, even on one structure."]}, "run_times": {"this_property": ["Our DFT code, r²SCAN single point (22 atoms, 32 k-points): 14 s on 4 vCPUs (Intel Xeon).", "Our DFT code, HSE06 single point with band energies (22 atoms, 3×3×3 k-mesh, bands at 1 k-point): 92 s on 16 vCPUs (Intel Xeon).", "Our DFT code, r²SCAN single point with band energies (22 atoms, 54 k-points, bands at 4 k-points): 16 s on 4 vCPUs (Intel Xeon).", "Our DFT code, r²SCAN DFPT Γ-point phonons, permittivity and Born charges with their ground state (22 atoms, 32 k-points, further k-points of its own for the field's response): 48 s on 16 vCPUs (AMD EPYC).", "pydefect, finite-size charge corrections, 20 runs: 1 to 5 s each on 4 vCPUs, summing to 55 s.", "Its runs, timed or not, include those on the perfect crystal, and the semilocal search for the defect's structures."]}}